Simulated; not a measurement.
{"formula": "Na2IrTeO6", "space_group": "R3", "property": "magnetic ordering temperature, exchange couplings and magnons", "method": {"name": "r²SCAN linear response, with a classical Monte Carlo", "program": "The DFT code and UppASD 6.0.2", "known_error": "On insulators it came within a fifth of the measured ordering temperature for 10 of 16 in our first test, but within a quarter for only 3 of 11 in a second, where it gave 0.5 to 5 times the measured one."}, "notes": ["These values belong to the calculated collinear order, which may well not be the real one, and another order would have others.", "The spins are turned slightly, with all the electrons free to relax, and the energy is mapped on E = −Σ J e·e over pairs of unit vectors, so a positive J favours parallel spins.", "The response is on a k-mesh of 64 points, with 412 empty bands and a smearing of 0.05 eV.", "Moments on 4d and 5d elements, here Ir, often shrink when they're turned far, which this model leaves out. Of the insulators on which we first tested this response against measurement, only one had such spins.", "The Curie–Weiss temperature is much rougher than an ordering temperature, and can have the wrong sign where couplings compete.", "A coupling's neighbours are the number of such pairs that an atom of its first site has, on average.", "With the same couplings, quantum spins S would have mean-field and Curie–Weiss temperatures (S + 1)/S times as large as these classical ones.", "An element's sites are numbered as they come in the structure.", "The values leave out spin–orbit coupling.", "The remaining notes are on the crystal's structure and ground state.", "The magnetic orders were compared without spin–orbit coupling, which is strong on Ir, and can change which is lowest.", "r²SCAN can choose the wrong magnetic order, or give one to a crystal that really has none."], "caution": "Some of these results are doubtful; see the notes after them.", "values": {"curie_temperature_K": 9.8, "mean_field_temperature_K": 17, "curie_weiss_temperature_K": 17, "model_keeps_the_order": true, "magnon_bandwidth_meV": 22, "spin_wave_stiffness_meV_Å2": 10, "exchange_stiffness_pJ_per_m": 0.03, "mean_spins_with_what_they_induce_μB": {"Ir": 0.99}, "chief_couplings": [{"pair": "Ir–Ir", "distance_Å": 5.28, "neighbours": 6, "J_meV": {"from": -0.57, "to": 1.68}}, {"pair": "Ir–Ir", "distance_Å": 6.07, "neighbours": 6, "J_meV": {"from": -0.04, "to": 0.08}}, {"pair": "Ir–Ir", "distance_Å": 9.14, "neighbours": 6, "J_meV": {"from": -0.04, "to": 0.02}}]}, "structure": {"cell": {"a": 5.28, "c": 15.754}, "sites": [["Na", "3a", 0, 0, 0], ["Na", "3a", 0, 0, 0.2809], ["Ir", "3a", 0, 0, 0.4754], ["Te", "3a", 0, 0, 0.8018], ["O", "9b", 0.0004, 0.3777, 0.0693], ["O", "9b", 0.0509, 0.7029, 0.5414]], "relaxed_in": "r²SCAN", "starting_structure": "a calculated one, made by putting other elements into a structure from the Materials Project or the Crystallography Open Database and relaxing it with the learned potential PET-OMat"}, "ground_state": {"method": "r²SCAN", "program": "dft", "energy_above_hull_meV_per_atom": 23, "magnetic_order": "ferromagnetic", "kind_of_order_is_decided_in_this_method": false}, "notes_on_the_results": {"notes": ["In this calculation it is an insulator. The moments on O1 (0.11 μB) and O2 (0.13 μB) count as induced, and not as spins.", "All of one atom's couplings add up to: Ir +4.38 meV. The model fades them out between 7 and 14 Å, and each sum is of the faded ones, though the chief couplings are given whole. Pairs that the crystal's symmetry relates have different couplings in this order, which no Heisenberg model on a rigid lattice would give. One cause may be that the order strains the cell, so that the pairs' lengths differ from those listed by up to 0.11 Å. The couplings are therefore averaged for all but the magnons, and then add up to: Ir +4.38 meV.", "In the model this order is stable against every small turn, so no spiral, canting or other order lies lower.", "In one direction its order has next to no stiffness, since its layers or chains are hardly coupled or since couplings cancel, and a lone layer or chain of such spins never quite orders. So the Monte Carlo's figure is only an estimate: the temperature at which the order spreads across the finite sample that was simulated, or across one of its layers. Whether and where the real crystal orders would depend on its anisotropy and on quantum fluctuations, which are left out.", "The magnons are from linear spin-wave theory without anisotropy. Their stiffness is the geometric mean of three principal values that run from 1.5 to 40 meV Å².", "In our tests this response put near neighbours' couplings up to about 4 meV too far in favour of the order that it started from. With couplings as weak as these, that can decide whether the order is stable, and raise its temperature and its magnons' energies and speeds.", "The remaining notes are on the crystal's structure and ground state.", "The magnetic order is undecided, since an order that lay near or below parallel spins in rougher runs has no final run on this structure.", "A distortion to a lower symmetry strains the crystal by up to 0.6% and shifts atoms by up to 0.06 Å, which is averaged out in the structure that is given.", "Without a U, the gap in r²SCAN of a compound with moments on an open d shell can be several times too narrow."]}, "run_times": {"this_property": ["r²SCAN single point (40 atoms, 40 k-points, spin-polarised, light settings): 27 s on 16 vCPUs (Intel Xeon).", "r²SCAN single point with exchange couplings (40 atoms, 64 k-points, spin-polarised): 19 min on 32 vCPUs (AMD EPYC).", "UppASD, classical Heisenberg Monte Carlo temperature scan with the model's ground state and spin waves (4 spins and 184 couplings per cell, supercells of some thousands of spins): 21 s on 16 vCPUs (AMD EPYC).", "Together these used 10 vCPU-hours."]}}